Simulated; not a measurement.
{"formula": "Ti6InBi", "space_group": "Pm-3", "property": "relaxed structure and formation energy", "method": {"name": "r²SCAN", "program": "our DFT code", "known_error": "On alloys and other crystals with few anions or none in our tests, it missed measured formation enthalpies by 0.05 eV per atom and volumes by 1.5% on average. Its competing phases and elements may have used any of our builds. Put on one zero, their energies agreed within 0.13 meV per atom in nine of ten, but about one magnetic run in fifty ended in another state."}, "notes": ["A learned potential took the relaxation's first steps, and DFT finished it. No distortion of lower symmetry was looked for, except any that an order of spins or orbitals brings, so the crystal may be unstable against one.", "The values with spin–orbit coupling rest on a further run, with no atom moved and the spins started along c. All the others leave it out. In our tests on six compounds, our DFT code and VASP differed by 0.01 eV per atom on average in the coupling's effect on the formation energy.", "The hull is built from a list of measured and predicted phases of these elements, in the same method. Most of those were relaxed by a learned potential and then loosely by DFT, which in a few left the potential's cell as it was.", "In our tests the cohesive energies of 22 transition metals missed by 0.4 eV per atom on average, and a compound carries its elements' errors in proportion.", "Without spin–orbit coupling, which lowers free atoms of Tl, Pb, Bi and Po, the cohesive energy is too high.", "The states at the Fermi level are averaged over about 0.1 eV.", "The formation energy is relative to ω-Ti (lower in r²SCAN than its usual form), tetragonal In and rhombohedral Bi.", "Our list of phases has no other structure of this formula, so none was compared.", "r²SCAN can give a metal moments that are too large, or that the real one lacks, and can choose the wrong order."], "structure": {"cell": {"a": 5.309}, "sites": [["Ti", "6f", 0.2456, 0, 0.5], ["In", "1a", 0, 0, 0], ["Bi", "1b", 0.5, 0.5, 0.5]], "relaxed_in": "r²SCAN", "before_relaxation": {"source": "a calculated one from the Open Quantum Materials Database", "space_group": "Pm-3", "cell": {"a": 5.259}, "sites": [["Ti", "6f", 0.2459, 0, 0.5], ["In", "1a", 0, 0, 0], ["Bi", "1b", 0.5, 0.5, 0.5]]}}, "values": {"formation_energy_eV_per_atom": -0.194, "energy_above_hull_meV_per_atom": 0, "cohesive_energy_eV_per_atom": 4.29, "band_gap_eV": 0.0, "states_at_fermi_level_per_eV_per_atom": 0.69, "unenhanced_sommerfeld_coefficient_mJ_per_K2_per_mol_of_atoms": 1.63, "density_g_per_cm3": 6.78, "volume_Å3_per_atom": 18.7, "magnetic_order": "ferromagnetic", "kind_of_order_is_decided_in_this_method": true, "net_moment_μB_per_formula_unit": 6.9, "formation_energy_with_spin_orbit_eV_per_atom": -0.179, "band_gap_with_spin_orbit_eV": 0.0, "states_at_fermi_level_with_spin_orbit_per_eV_per_atom": 0.69, "dimensions_of_bonding": 3, "is_polar": false, "nearest_neighbours_Å": {"Ti–Ti": 2.61, "Ti–In": 2.96, "Ti–Bi": 2.98}, "neighbours": {"Ti": "10 Ti (1 at 2.61, 1 at 2.70 and 8 at 3.25 Å), 2 In at 2.96 Å and 2 Bi at 2.98 Å", "In": "12 Ti at 2.96 Å [icosahedron]", "Bi": "12 Ti at 2.98 Å [icosahedron]"}, "lowest_mixture_of_other_formulas": [{"formula": "Ti3Bi", "space_group": "C2/m", "share_of_atoms": 0.5, "formation_energy_eV_per_atom": -0.189, "structure_is_from": "our own calculations"}, {"formula": "Ti3In", "space_group": "I4/mmm", "share_of_atoms": 0.5, "formation_energy_eV_per_atom": -0.197, "structure_is_from": "the Materials Project"}], "energy_above_that_mixture_meV_per_atom": -1}, "notes_on_the_results": {"notes": ["The relaxed crystal is itself among the listed phases, one from OQMD."]}, "run_times": {"relaxation_and_ground_state": ["The learned potential PET-MAD, first guess at the structure, which DFT may not use (8 atoms): 14 s on 4 vCPUs (Intel Xeon).", "Our DFT code, r²SCAN single point, 8 runs (8 atoms): from 7 s (250 k-points, light settings) to 30 s (864 k-points, spin-polarised) on 4 vCPUs (AMD EPYC), summing to 2.4 min.", "Our DFT code, r²SCAN single point, 7 runs (16 atoms, spin-polarised): from 8 s (5×5×5 k-mesh, light settings) to 46 s (432 k-points) on 16 vCPUs (AMD EPYC), summing to 2.3 min.", "Our DFT code, r²SCAN relaxation, 2 runs (spin-polarised): 12 s (8 atoms, 250 k-points, 7 steps) and 44 s (16 atoms, 128 k-points, 5 steps) on 16 vCPUs (AMD EPYC).", "Our DFT code, r²SCAN single point with band energies (8 atoms, 864 k-points, bands at 98 k-points, spin-polarised): 14 s on 16 vCPUs (AMD EPYC).", "Our DFT code, r²SCAN single point with density of states (8 atoms, 128 k-points, 1,024-point k-mesh for the density of states, spin-polarised): 29 s on 4 vCPUs (AMD EPYC).", "Our DFT code, r²SCAN+SOC single point with density of states (8 atoms, 128 k-points, 1,024-point k-mesh for the density of states): 38 s on 16 vCPUs (AMD EPYC).", "Together these used 77 vCPU-minutes."]}}